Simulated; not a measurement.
{"film": "CoSi", "face": "CoSi(100)", "precursor": "CoH(PF3)4", "co_reactants": ["SiHCl3", "H2"], "about": "A calculated cycle of thermal atomic layer deposition (ALD), in growth on one face of the film itself, so it says nothing of nucleation on another material. Its values are calculated, and use a measurement only where they say so. The precursor and the process may never have been tried, and volatility wasn't calculated. * marks an adsorbed species, (g) a gas and (s) a solid. Formulas show which atoms are joined, and no multiple bonds.", "caveat": "In rev-vdW-DF2's tests of this slab with Cl, CO and an adatom, a finer k-mesh than the energies' moved an energy of adsorption by up to 0.008 eV (0.5%), a wider cell (where the site was the same) by 0.005 eV (0.3%), and more held layers by 0.01 eV (0.7%), where the percentages are of those energies' mean size. The clean slab has no moment in rev-vdW-DF2, but r²SCAN+rVV10 has a magnetic state that is 20 meV an atom lower, which isn't used.", "series": ["Thermal ALD on CoSi(100) with SiHCl3 and then H2, in which the metal's precursor changes", "Thermal ALD on CoSi(100) from CoH(PF3)4, in which the co-reactant changes", "Thermal ALD from CoH(PF3)4 and SiHCl3 and then H2, in which the film or its face changes"], "conditions": "CoH(PF3)4 at 10 Pa for 2 s, then SiHCl3 at 100 Pa for 10 s, then H2 at 100 Pa for 10 s, each followed by 5 s in vacuum.", "method": {"slab": "The slab was cut from the crystal at rev-vdW-DF2's lattice (a = 4.419 Å), and is 7.5 Å thick, with its lowest 50% of atoms held and Co and Si outermost. In rev-vdW-DF2 it had the lowest surface energy, by only 1 to 3%, of 29 endings of 6 low-index faces that aren't polar, each in its smallest cell, at chemical potentials midway between those of the film's equilibria with its two neighbouring solids.", "dft": "Plane-wave PAW DFT in our DFT code. Each adsorbed fragment and each step was calculated alone on a slab about 11 to 14 Å wide. Learned potentials proposed poses and paths, and rev-vdW-DF2 gave the structures and the adsorbates' harmonic vibrations. r²SCAN+rVV10, optB88-vdW and RPBE are single points on those. optB88-vdW is close kin to rev-vdW-DF2, so their agreement shows little. RPBE has no dispersion, and can leave a molecule unbound on those structures, which acts as a false barrier to its landing, so its kinetics means little for bulky precursors. r²SCAN+rVV10 would make this slab a magnet, so for states with a moment it ran without spin, and rev-vdW-DF2's change with spin was added. ", "network": "The steps were listed by rule: the loss of each ligand, the scissions of small fragments, chosen transfers of H and of ligands, and the ways to volatile products. A step outside that list may be faster. A metal complex or silane that any of our cycles doses is taken only in the pose in which it lands, even where a step makes it on the face. Some have a form that is lower by 0.2 to about 2 eV, so such a step can be far too slow.", "rates": "Harmonic transition-state theory, on the adsorbates' own modes less a saddle's lowest, with those under 50 cm⁻¹ raised to that, and ideal gases with their full entropy. There's no tunnelling, and equivalent paths count once. Diffusion and a molecule's landing in its adsorbed state are assumed to have no barrier. An atom joins or leaves a solid, with no barrier, as a bare adatom. On a flat face a lone one usually lies well above the solid, so the last ligand may leave more easily at a real step or island. A metal atom can also do so with one of the face's O, as at a kink, and in a further run with one halogen. Either can give etching, which may or may not be real. Where DFT's layers of a compound film's own elements, or of Al or Zn, gather into islands, atoms also pass straight between those and the solids, which can speed etching as well as growth, though a step's values are a lone adatom's. Other atoms first have to leave theirs.", "simulation": "Our own mean-field rate equations, with 15 sites a nm² and nothing fitted to measurements, ran from the clean face for up to 100 cycles. Residues can go on building up for thousands, so even a growth that isn't marked as still changing may later fall, or stop. By-products never return, one with a metal, Si or B but no C or H leaves no faster than its vapour pressure in that functional allows (where it isn't also a reactant, and the calculated solids and 100 Pa of O2 can make it up; RPBE's is often many powers of ten above the others', and can give false etching), and the face keeps its structure. In a cycle, residues stay on top and block the face, and a solid that their chemical potentials favour is only noted. The precursor was also run by itself, on the steps that all its cycles on this face share, and once more with its metal's carbides, nitrides, oxides and phosphides free to grow and one atomic layer of the film within reach. Any carbon of its own can also become graphite, with no barrier, in a third such run, and in no other. In those three its own O, and its N except on a nitride, are crowded as its other fragments are. No other solid has a surface of its own, so the model can miss the growth of an oxide that ends a real window. The cycles ended sooner only where they repeated exactly, or were very slow to integrate. Any others are marked as still changing if their deposit varied by over 5% plus 0.005 atoms a nm² in the last 30, unless they swing. A swing's mean can depend on the time steps. The metal and each calculated compound of the film's two elements can grow, with no barrier to nucleation or to mixing, though a bare metal atom reaches a compound only through its pure solid, and one atomic layer of the earlier film can react in each cycle, or in the whole of a reactant's run by itself. Many windows rest on that depth. Si or B that nothing takes up stays adsorbed, so its dose limits itself by assumption. Bare foreign adatoms that are under 1e-20 a site name no solid, unless the face also holds islands of them, or bare carbon chains.", "crowding": "A fragment's binding weakens as in DFT's layers of it, or of one with the same two or more atoms other than H, and steeply beyond the densest, which a small cell can make too sharp for a large ligand. Any other, and NH3, is raised by the layer's spreading pressure times its van der Waals footprint, and if it's volatile by at most its binding. Any attraction in DFT's layers is left out, unless single atoms gather into islands. A gas with a calculated vapour pressure counts as volatile above 1e-4 Pa, a sharp switch that can itself start or stop the growth. Only this cycle's own layers lend their curves, so another cycle on this face may crowd the same fragment differently. A molecule that may lie on top of the layer takes almost no room, so one that evaporates slowly can pile up past a layer. A metal complex's saddle is raised as its reactants are, and any other by the mean of its two sides. There are no hydrogen bonds between unlike species, so NH3 and H2O are hindered too much. In 5678 of our rev-vdW-DF2 calculations of a fragment or a saddle in a layer of another, made after this rule was chosen, the mean rise was 0.52 eV, and 0.80 eV by this rule, whose mean error was 0.50 eV (77% of the rises' mean size). 40% of those layers were of O, CO, Cl or F, and 75% on pure metals. A full layer can jam, since a step's products need their whole size in it, which can give a false lack of growth. Growth can be very sensitive to those sizes: making one residue 7% smaller cut one cycle's a hundredfold, and giving fragments that differ only in H their own sizes, in place of one, moved some onsets by over 200 K, in several functionals alike. The model also assumes that H crowds only H, that bare metal atoms crowd only each other, that a co-reactant's own O, N, halogen, Si, B, Al or Zn species crowd only each other (but for O beside a halide or oxide precursor), and that all the rest crowd each other. In DFT's layers those groups do crowd each other. The assumption stands in for a real layer's defects and for reactions on top of it, so the groups' amounts can add up to more than a real face holds. One further run has a single group."}, "checks_against_measurements": ["This model missed our pass mark against published processes (70% of each outcome right, and temperatures within 50 K, better than guessing their median and 75% in order). So did an earlier version, whose cases guided its changes. It ran at its own doses, on flat faces, and is fitted to no case, but wasn't built blind to any. Growth counted, self-limited or not, at any temperature that the paper tried, unless one foreign solid stayed favoured. The figures are rev-vdW-DF2's. Its new cases are too few for a pass. Of 6 processes that grew the metal, it grew it in 3, but all of those are just old cases with one more dose. In 6 that grew an oxide or a nitride, it grew no metal, but nothing else either. For 7 precursors, its temperatures of decomposition were a mean 219 K from the published ones (42% of the absolute temperature; +162 K with its sign), or 120 K (23%; +40 K) if their carbon can become graphite, against 85 K for guessing their median. Many of the published ones are only upper bounds, and one is disputed. On the old cases, which are no test of the changes, it grew the metal in 19 of the 24 that did (RPBE in 4, and rev-vdW-DF2 in 2 if every adsorbate crowds every other), and wrongly in 3 of the 11 that didn't. It was off by 78 K (16%; +58 K) in 18 lowest reported temperatures of growth, against 47 K for guessing, and by 267 K (50%; +255 K) in 8 of decomposition, or 126 K (24%; +37 K) with graphite, against 86 K. Temperatures outside 50 to 650 °C count as those ends, and without graphite 9 of the 15 precursors didn't decompose below 650 °C. Most of the processes that grew the metal burn the ligands of Ru, Rh or Ir, and none confirms the model's growth from a chloride, or of a silicide or an aluminide.", "Against the tabulated enthalpies of 26 whole reactions of 12 precursors (halides, carbonyls and RuO₄), for each molecule of precursor, the mean absolute error was 1.57 eV (47% of the mean size) in rev-vdW-DF2, 1.59 (47%) in r²SCAN+rVV10, 1.94 (57%) in optB88-vdW and 1.76 (52%) in RPBE. Every one was too far uphill in every method, so the methods' spread doesn't show this error. VASP repeated three of them in all but RPBE, and was a further 0.05 to 0.36 eV uphill (2% to 13% of the error). In rev-vdW-DF2, 93 differences between them of over 0.3 eV (5.1 on average) were 15% off, and 95% had the right sign. So rev-vdW-DF2 missed our pass mark (0.5 eV and 15%). For 3 that burn two precursors' ligands, the mean absolute error was 5.53 eV (8.9% of the mean size) in rev-vdW-DF2, 4.46 (7.1%) in r²SCAN+rVV10, 5.67 (9.1%) in optB88-vdW and 4.88 (7.8%) in RPBE. So rev-vdW-DF2 missed our pass mark (the same).", "Against 15 barriers of small molecules on Ru, Rh, Ir and NiAl, derived from measurements (three are those of functionals that match molecular beams, one of them RPBE), the mean absolute error was 0.41 eV (46% of the mean size) in rev-vdW-DF2, 0.50 (55%) in r²SCAN+rVV10, 0.35 (39%) in optB88-vdW and 0.16 (18%) in RPBE. On average rev-vdW-DF2 put the 7 from the gas 0.56 eV (77%) too low, the 5 splittings on the surface 0.29 eV (31%) too low and the 3 recombinations 0.28 eV (22%) too high. In rev-vdW-DF2, 29 differences between them of over 0.2 eV (0.87 on average) were 58% off, and 86% had the right sign. So rev-vdW-DF2 missed our pass mark (0.2 eV and 25%, with differences under 50% off and 85% right in sign). RPBE met it. Trends between faces are barely tested. No measured case had a halogen, a precursor or a large ligand, or was on Mo or a silicide.", "Against 9 binding energies of H, O and small molecules on Ru, Rh and Ir, derived from measurements, the mean absolute error was 0.33 eV (29% of the mean size) in rev-vdW-DF2, 0.49 (43%) in r²SCAN+rVV10, 0.33 (29%) in optB88-vdW and 0.29 (25%) in RPBE. In rev-vdW-DF2, all of them were too strong. RPBE's error is mostly that of NH₃ and two alkanes, which it binds too weakly or not at all. In rev-vdW-DF2, 7 differences between them of over 0.2 eV (0.61 on average) were 25% off, and 100% had the right sign. So rev-vdW-DF2 missed our pass mark (0.2 eV and 25%, with differences under 50% off and 85% right in sign). Trends between faces are barely tested. No measured case had a halogen, a precursor or a large ligand, or was on Mo or a compound."], "this_network": {"fragments": 60, "steps": {"with a saddle": 67, "with no saddle on their lowest proposed path": 8, "with an estimated top": 3, "dropped, since a fragment of theirs falls apart by itself": 2}, "layers": 11}, "how_steps_are_given": "Each functional's list is the reaction energy and the barrier (electronic, in eV), and log10 of the rate constant per second at 200, 300 and 400 °C. All are for the bare face, and count from reactants that lie apart, so crowding changes them. A rate is the constant times each reactant's coverage, and a landing's is for one site at its dose's pressure. The bonds and the prefactor are rev-vdW-DF2's, and the prefactor goes with the electronic barrier at 300 °C. The lists of fastest steps rank only scissions, chosen transfers and desorption, and not additions or most other reverse steps, which may be faster.", "cycle": {"simulation": "rev-vdW-DF2's at 400 °C", "outcome": "etching, with solid Co2P favoured", "route": "A closed route for one unit of film, which doesn't run at any useful rate. It's pieced together from the commonest steps in any of that simulation's cycles, with a preference for taking up a co-reactant and for ordinary by-products. On balance this route takes up no H2.", "net": {"reaction": "CoH(PF3)4(g) + 2 SiHCl3(g) → CoSi(s) + SiCl4(g) + 4 PF3(g) + 1/2 H2(g) + 2 HCl(g)", "electronic energy, and free energy at 200, 300 and 400 °C with each gas at 1 bar, in eV": {"rev-vdW-DF2": [2.38, -1.06, -1.71, -2.34], "r²SCAN+rVV10": [3.4, -0.04, -0.69, -1.33], "optB88-vdW": [2.62, -0.81, -1.46, -2.1], "RPBE": [1.86, -1.58, -2.23, -2.86]}, "agreement": "The functionals agree on the sign at 300 °C, where they differ by up to 1.54 eV, or 101% of its mean size.", "by_other_methods": {"about": "Enthalpy at 298 K, partly from measurement. The gases and the solid's free atoms are in each method, in Gaussians, with rev-vdW-DF2's vibrations. The atoms condense by their elements' measured enthalpies of sublimation (CRC Handbook, 2000), and a compound forms from its elements in rev-vdW-DF2. It has no spin–orbit coupling, whose lowering of a heavy atom would put deposition further downhill. No rate or simulation uses it. Against the tabulated enthalpies of 12 reductions of gaseous halides and oxides by H₂, the mean absolute error was 0.46 eV (20% of the mean size) in ωB97M-V, 0.55 (23%) in ωB97M(2) and 0.35 (15%) in CCSD(T). So ωB97M-V missed our pass mark (0.5 eV and 15%). On the 26 reactions by which the slabs' methods were checked, the mean absolute error was 0.72 eV (21% of the mean size) in ωB97M-V, 0.85 (25%) in ωB97M(2) and 0.32 (9.4%) in CCSD(T). On the 3 that burn ligands, the mean absolute error was 1.68 eV (2.7% of the mean size) in ωB97M-V, 1.68 (2.7%) in ωB97M(2) and 0.32 (2.1%) in CCSD(T) (on the 1 that gave a value). No scored case had Rh or Ir. The double hybrid ωB97M(2) can break down on Ni and Co complexes: it gives 4.0 eV for Ni(CO)4 → Ni + 4 CO, over twice CCSD(T)'s 1.9. No scored case had Co.", "enthalpy_at_25_°C_eV": {"ωB97M-V": 1.12, "ωB97M(2)": 4.32}}}, "doses": [{"dose": "CoH(PF3)4", "sum": "CoH(PF3)4(g) → Co(s) + 4 PF3(g) + 1/2 H2(g)", "steps": [{"step": "CoH(PF3)4(g) → CoH(PF3)4*", "rev-vdW-DF2": [-0.72, 0.0, 3.6, 3.6, 3.5], "r²SCAN+rVV10": [-0.84, 0.0, 3.6, 3.6, 3.5], "optB88-vdW": [-0.95, 0.0, 3.6, 3.6, 3.5], "RPBE": [0.58, 0.58, -7.4, -6.2, -5.3]}, {"step": "CoH(PF3)4* → Co(PF3)4* + H*", "note": "Its lowest proposed path had no saddle. Any further barrier is the height of a pose on that path over the lowest one.", "rev-vdW-DF2": [-0.1, 0.28, 10.2, 10.8, 11.2], "r²SCAN+rVV10": [-0.19, 0.32, 9.7, 10.4, 10.9], "optB88-vdW": [0.26, 10.4, 11.0, 11.4], "RPBE": [0.02, 0.27, 10.2, 10.8, 11.3], "log10_prefactor": 13.2}, {"step": "Co(PF3)4* → Co(PF3)3* + PF3*", "note": "Its top isn't a converged saddle, but is held where a learned potential's was.", "rev-vdW-DF2": [-2.46, 0.22, 8.8, 9.2, 9.5], "r²SCAN+rVV10": [-2.76, 0.1, 10.0, 10.2, 10.4], "optB88-vdW": [-2.27, 0.28, 8.1, 8.7, 9.0], "RPBE": [-1.92, 0.64, 4.3, 5.5, 6.3], "log10_prefactor": 11.1}, {"step": "Co(PF3)3* → Co(PF3)2* + PF3*", "note": "Its lowest proposed path had no saddle. Any further barrier is the height of a pose on that path over the lowest one.", "rev-vdW-DF2": [-1.13, 0.13, 11.2, 11.5, 11.6], "r²SCAN+rVV10": [0.28, 9.7, 10.2, 10.6], "optB88-vdW": [-1.08, 11.2, 11.4, 11.6], "RPBE": [-1.4, 0.0, 12.6, 12.6, 12.6], "log10_prefactor": 12.6}, {"step": "Co(PF3)2* → Co(PF3)* + PF3*", "note": "Its lowest proposed path had no saddle. Any further barrier is the height of a pose on that path over the lowest one.", "rev-vdW-DF2": [-0.04, 0.02, 12.1, 12.1, 12.1], "r²SCAN+rVV10": [0.04, 0.15, 10.6, 10.9, 11.1], "optB88-vdW": [-0.04, 0.0, 12.4, 12.4, 12.4], "RPBE": [-0.11, 0.0, 12.7, 12.6, 12.6], "log10_prefactor": 12.3}, {"step": "Co(PF3)* → Co* + PF3*", "rev-vdW-DF2": [0.03, 0.45, 8.0, 8.8, 9.4], "r²SCAN+rVV10": [0.13, 5.8, 7.0, 7.9], "optB88-vdW": [0.01, 0.42, 8.4, 9.1, 9.7], "RPBE": [-0.07, 0.28, 9.8, 10.3, 10.7], "bonds_at_the_saddle": "Co–P 3.86 Å", "log10_prefactor": 12.8}, {"step": "PF3* → PF3(g)", "times": "4", "rev-vdW-DF2": [1.85, 1.85, -2.2, 1.0, 3.3], "r²SCAN+rVV10": [2.22, 2.22, -6.1, -2.2, 0.5], "optB88-vdW": [1.84, 1.84, -2.1, 1.1, 3.3], "RPBE": [1.29, 1.29, 3.8, 6.0, 7.5], "log10_prefactor": 17.3}, {"step": "2 H* → H2*", "times": "1/2", "rev-vdW-DF2": [-0.21, 0.22, 11.6, 12.0, 12.3], "r²SCAN+rVV10": [-0.26, 0.16, 12.2, 12.5, 12.7], "optB88-vdW": [-0.2, 0.26, 11.1, 11.6, 11.9], "RPBE": [-0.21, 0.26, 11.1, 11.6, 11.9], "bonds_at_the_saddle": "H–H 1.97 Å", "log10_prefactor": 13.9}, {"step": "H2* → H2(g)", "times": "1/2", "rev-vdW-DF2": [8.5, 9.6, 10.3], "r²SCAN+rVV10": [0.83, 0.83, 6.6, 8.0, 9.0], "optB88-vdW": [0.59, 0.59, 9.2, 10.2, 10.8], "RPBE": [0.44, 0.44, 10.8, 11.5, 11.9], "log10_prefactor": 15.3}, {"step": "Co* → Co(s)", "note": "r²SCAN+rVV10's energy is left out, since the adatom's borrowed change with spin wouldn't cancel against the solid's own. That functional's simulation still uses it.", "reaction_energy_eV": {"rev-vdW-DF2": -1.12, "optB88-vdW": -1.08, "RPBE": -0.96}}]}, {"dose": "SiHCl3", "sum": "Co(s) + 2 SiHCl3(g) → CoSi(s) + SiCl4(g) + 2 HCl(g)", "steps": [{"step": "SiHCl3(g) → SiHCl3*", "times": "2", "rev-vdW-DF2": [0.0, 4.8, 4.8, 4.8], "r²SCAN+rVV10": [-1.27, 0.0, 4.8, 4.8, 4.8], "optB88-vdW": [-1.19, 0.0, 4.8, 4.8, 4.8], "RPBE": [0.01, 0.01, 0.4, 0.7, 0.9]}, {"step": "SiHCl3* → SiCl3* + H*", "times": "2", "note": "In DFT further bonds parted beyond its top.", "rev-vdW-DF2": [0.01, 13.0, 13.0, 13.0], "r²SCAN+rVV10": [-0.49, 0.0, 13.0, 13.1, 13.1], "optB88-vdW": [-0.45, 0.15, 11.6, 11.9, 12.0], "RPBE": [-0.65, 0.04, 12.9, 12.9, 12.9], "bonds_at_the_saddle": "Si–H 2.49 Å", "log10_prefactor": 13.2}, {"step": "SiCl3* → SiCl2* + Cl*", "rev-vdW-DF2": [0.05, 11.6, 11.9, 12.0], "r²SCAN+rVV10": [-0.08, 0.09, 11.9, 12.1, 12.2], "optB88-vdW": [0.19, 0.19, 11.1, 11.5, 11.9], "RPBE": [0.22, 0.22, 10.8, 11.3, 11.6], "bonds_at_the_saddle": "Cl–Si 2.69 Å", "log10_prefactor": 12.9}, {"step": "SiCl2* → SiCl* + Cl*", "rev-vdW-DF2": [-0.06, 0.23, 10.1, 10.5, 10.8], "r²SCAN+rVV10": [0.01, 0.23, 10.1, 10.5, 10.8], "optB88-vdW": [-0.06, 0.22, 10.2, 10.6, 10.9], "RPBE": [-0.01, 0.19, 10.5, 10.8, 11.1], "bonds_at_the_saddle": "Cl–Si 3.58 Å", "log10_prefactor": 12.5}, {"step": "SiCl* → Cl* + Si*", "rev-vdW-DF2": [0.03, 0.09, 11.6, 11.8, 11.9], "r²SCAN+rVV10": [-0.03, 0.1, 11.5, 11.7, 11.8], "optB88-vdW": [0.04, 0.09, 11.7, 11.8, 11.9], "RPBE": [-0.03, 0.09, 11.7, 11.8, 11.9], "bonds_at_the_saddle": "Si–Cl 3.07 Å", "log10_prefactor": 12.6}, {"step": "SiCl3* + Cl* → SiCl4*", "rev-vdW-DF2": [1.24, 1.76, -6.1, -2.8, -0.5], "r²SCAN+rVV10": [1.22, 1.86, -7.1, -3.7], "optB88-vdW": [1.18, 1.75, -5.9, -2.7, -0.4], "RPBE": [0.98, 1.8, -6.5, -3.2, -0.8], "bonds_at_the_saddle": "Si–Cl 2.10 Å", "log10_prefactor": 12.7}, {"step": "SiCl4* → SiCl4(g)", "rev-vdW-DF2": [0.63, 0.63, 9.9, 10.9, 11.5], "r²SCAN+rVV10": [0.74, 0.74, 8.7, 9.9, 10.7], "optB88-vdW": [0.71, 0.71, 9.0, 10.2, 10.9], "RPBE": [-0.26, 0.0, 13.0, 13.1, 13.1], "log10_prefactor": 16.4}, {"step": "Co(s) + Si* → CoSi(s)", "reaction_energy_eV": {"rev-vdW-DF2": -1.09, "r²SCAN+rVV10": -0.94, "optB88-vdW": -1.0, "RPBE": -1.05}}, {"step": "Cl* + H* → HCl*", "times": "2", "rev-vdW-DF2": [0.93, 1.02, 3.5, 5.3, 6.6], "r²SCAN+rVV10": [0.99, 1.09, 2.8, 4.8, 6.1], "optB88-vdW": [0.93, 1.06, 3.1, 5.0, 6.3], "RPBE": [0.89, 1.0, 3.7, 5.5, 6.8], "bonds_at_the_saddle": "Cl–H 1.53 Å", "log10_prefactor": 14.3}, {"step": "HCl* → HCl(g)", "times": "2", "rev-vdW-DF2": [0.47, 0.47, 10.0, 10.7, 11.2], "r²SCAN+rVV10": [0.57, 0.57, 8.9, 9.8, 10.4], "optB88-vdW": [0.47, 0.47, 10.0, 10.7, 11.2], "RPBE": [0.04, 0.04, 13.0, 13.1, 13.1], "log10_prefactor": 14.8}]}]}, "competing_reactions": {"fastest_steps_of_each_reactant_and_ligand": {"CoH(PF3)4*": [{"step": "CoH(PF3)4* → CoH(PF3)4(g)", "rev-vdW-DF2": [0.72, 0.72, 10.2, 11.4, 12.3], "r²SCAN+rVV10": [0.84, 0.84, 8.9, 10.4, 11.4], "optB88-vdW": [0.95, 0.95, 7.7, 9.4, 10.5], "RPBE": [-0.58, 0.0, 13.0, 13.1, 13.1], "log10_prefactor": 17.7}, {"step": "CoH(PF3)4* → Co(PF3)4* + H*", "values": "as above"}, {"step": "CoH(PF3)4* + H* → Co(PF3)4* + H2*", "rev-vdW-DF2": [-0.31, 0.33, 9.9, 10.6, 11.0], "r²SCAN+rVV10": [-0.45, 0.44, 8.8, 9.6, 10.3], "optB88-vdW": [-0.32, 0.33, 10.0, 10.6, 11.1], "RPBE": [-0.18, 0.11, 12.3, 12.5, 12.7], "bonds_at_the_saddle": "Co–H 2.03 Å, H–H 0.94 Å", "log10_prefactor": 13.5}], "SiHCl3*": [{"step": "SiHCl3* → SiCl3* + H*", "values": "as above"}, {"step": "SiHCl3* → SiHCl2* + Cl*", "rev-vdW-DF2": [11.7, 11.9, 12.0], "r²SCAN+rVV10": [-0.89, 0.0, 13.0, 13.0, 12.9], "optB88-vdW": [-0.51, 0.22, 10.7, 11.0, 11.3], "RPBE": [-0.68, 0.11, 11.8, 12.0, 12.1], "bonds_at_the_saddle": "Si–Cl 2.95 Å", "log10_prefactor": 12.9}, {"step": "SiHCl3* → SiHCl3(g)", "rev-vdW-DF2": [4.6, 6.6, 8.0], "r²SCAN+rVV10": [1.27, 1.27, 3.8, 6.0, 7.5], "optB88-vdW": [1.19, 1.19, 4.6, 6.6, 8.0], "RPBE": [-0.01, 0.0, 13.0, 13.1, 13.1], "log10_prefactor": 17.1}], "H2*": [{"step": "H2* → 2 H*", "rev-vdW-DF2": [0.21, 0.43, 9.6, 10.2, 10.7], "r²SCAN+rVV10": [0.26, 0.42, 9.6, 10.3, 10.7], "optB88-vdW": [0.2, 9.2, 9.9, 10.4], "RPBE": [0.21, 0.47, 9.1, 9.8, 10.4], "bonds_at_the_saddle": "H–H 1.97 Å", "log10_prefactor": 14.0}, {"step": "H2* → H2(g)", "values": "as above"}], "PF3*": [{"step": "PF3* → PF2* + F*", "rev-vdW-DF2": [0.28, 0.8, 4.3, 5.8, 6.8], "r²SCAN+rVV10": [0.3, 0.9, 3.3, 4.9, 6.1], "optB88-vdW": [0.25, 0.81, 4.2, 5.7, 6.7], "RPBE": [0.31, 0.91, 3.2, 4.8, 6.0], "bonds_at_the_saddle": "F–P 2.08 Å", "log10_prefactor": 12.8}, {"step": "PF3* → PF3(g)", "values": "as above"}]}, "the_precursor_alone": {"about": "One dose and purge of the precursor on the clean face at 400 °C, in rev-vdW-DF2's simulation.", "gases_given_off_less_taken_up_per_nm2": {"SiF4(g)": 3.2, "CoH(PF3)4(g)": -1.4, "SiHF3(g)": 0.94, "H2(g)": 0.21, "PF3(g)": 0.16, "SiF2(g)": 0.025}, "left_on_each_nm2": {"P*": 5.3, "SiF3*": 0.074}, "one_of_its_routes": "13/2 CoSi(s) + CoH(PF3)4(g) → 13/4 Co2Si(s) + Co(s) + 9/4 SiF4(g) + SiHF3(g) + 4 P*", "steps": [{"step": "CoH(PF3)4(g) → CoH(PF3)4*", "values": "as above"}, {"step": "CoH(PF3)4* → Co(PF3)4* + H*", "values": "as above"}, {"step": "Co(PF3)4* → Co(PF3)3* + PF3*", "values": "as above"}, {"step": "Co(PF3)3* → Co(PF3)2* + PF3*", "values": "as above"}, {"step": "Co(PF3)2* → Co(PF3)* + PF3*", "values": "as above"}, {"step": "Co(PF3)* → Co* + PF3*", "values": "as above"}, {"step": "PF3* → PF2* + F*", "times": "4", "values": "as above"}, {"step": "PF2* → PF* + F*", "times": "4", "rev-vdW-DF2": [-0.38, 0.36, 9.6, 10.2, 10.7], "r²SCAN+rVV10": [-0.29, 0.58, 7.2, 8.3, 9.0], "optB88-vdW": [-0.45, 0.33, 10.0, 10.6, 11.0], "RPBE": [-0.38, 0.39, 9.3, 10.0, 10.5], "bonds_at_the_saddle": "F–P 1.79 Å", "log10_prefactor": 13.4}, {"step": "PF* → F* + P*", "times": "4", "rev-vdW-DF2": [-1.05, 0.22, 10.3, 10.7, 10.9], "r²SCAN+rVV10": [-1.24, 0.23, 10.2, 10.6, 10.9], "optB88-vdW": [-1.0, 0.31, 9.3, 9.9, 10.3], "RPBE": [-0.99, 0.31, 9.3, 9.9, 10.3], "bonds_at_the_saddle": "F–P 1.81 Å", "log10_prefactor": 12.6}, {"step": "Co* → Co(s)", "values": "as above"}, {"step": "2 CoSi(s) → Co2Si(s) + Si*", "times": "13/4", "reaction_energy_eV": {"rev-vdW-DF2": 0.94, "r²SCAN+rVV10": 0.9, "optB88-vdW": 0.84, "RPBE": 0.96}}, {"step": "Si* + F* → SiF*", "times": "13/4", "rev-vdW-DF2": [-0.09, 0.63, 6.1, 7.2, 8.0], "r²SCAN+rVV10": [-0.15, 0.86, 3.6, 5.2, 6.3], "optB88-vdW": [-0.06, 0.61, 6.3, 7.4, 8.2], "RPBE": [-0.08, 0.68, 5.5, 6.8, 7.7], "bonds_at_the_saddle": "F–Si 1.86 Å", "log10_prefactor": 12.8}, {"step": "SiF* + F* → SiF2*", "times": "13/4", "rev-vdW-DF2": [-0.56, 0.15, 10.8, 11.0, 11.2], "r²SCAN+rVV10": [-0.45, 0.19, 10.3, 10.7, 10.9], "optB88-vdW": [-0.65, 0.16, 10.7, 11.0, 11.2], "RPBE": [-0.63, 0.24, 9.8, 10.3, 10.6], "bonds_at_the_saddle": "Si–F 2.15 Å", "log10_prefactor": 12.4}, {"step": "SiF2* + F* → SiF3*", "times": "13/4", "rev-vdW-DF2": [-0.52, 10.5, 10.8, 11.0], "r²SCAN+rVV10": [-0.57, 0.13, 10.6, 10.9, 11.0], "optB88-vdW": [-0.56, 10.5, 10.8, 11.0], "RPBE": [-0.53, 0.27, 9.1, 9.6, 9.9], "bonds_at_the_saddle": "F–Si 2.22 Å", "log10_prefactor": 12.0}, {"step": "SiF3* + H* → SiHF3*", "rev-vdW-DF2": [0.02, 0.21, 11.1, 11.5, 11.7], "r²SCAN+rVV10": [-0.07, 0.16, 11.6, 11.9, 12.1], "optB88-vdW": [0.06, 0.27, 10.4, 10.9, 11.3], "RPBE": [0.04, 0.22, 10.9, 11.3, 11.6], "bonds_at_the_saddle": "Si–H 2.23 Å", "log10_prefactor": 13.3}, {"step": "SiHF3* → SiHF3(g)", "rev-vdW-DF2": [1.18, 1.18, 4.1, 6.2, 7.6], "r²SCAN+rVV10": [1.43, 1.43, 1.4, 3.9, 5.7], "optB88-vdW": [1.15, 1.15, 4.4, 6.4, 7.8], "RPBE": [0.6, 0.6, 10.2, 11.2, 11.9], "log10_prefactor": 16.5}, {"step": "SiF3* + F* → SiF4*", "times": "9/4", "note": "Its top is the highest of several saddles.", "rev-vdW-DF2": [0.64, -3.5, -0.7], "r²SCAN+rVV10": [0.64, 1.57, -4.3, -1.4, 0.6], "optB88-vdW": [0.64, 1.51, -3.6, -0.8, 1.1], "RPBE": [0.45, 1.61, -4.8, -1.8, 0.3], "bonds_at_the_saddle": "F–Si 2.25 Å", "log10_prefactor": 12.4}, {"step": "SiF4* → SiF4(g)", "times": "9/4", "rev-vdW-DF2": [0.23, 0.23, 12.8, 13.1, 13.1], "r²SCAN+rVV10": [0.33, 0.33, 11.9, 12.2, 12.5], "optB88-vdW": [0.31, 0.31, 12.0, 12.4, 12.6], "RPBE": [-0.11, 0.0, 13.0, 13.1, 13.1], "log10_prefactor": 15.1}]}, "by_thermodynamics": {"about": "Each reactant's most favourable overall reaction by itself or with the film, whatever its rate, among the calculated solids and this network's gases, by rev-vdW-DF2's free energy at 300 °C.", "CoH(PF3)4": {"reaction": "3 CoSi(s) + CoH(PF3)4(g) → 4 CoP(s) + 3 SiF4(g) + 1/2 H2(g)", "electronic energy, and free energy at 200, 300 and 400 °C with each gas at 1 bar, in eV": {"rev-vdW-DF2": [-9.28, -10.98, -11.29, -11.61], "r²SCAN+rVV10": [-9.38, -11.08, -11.4, -11.71], "optB88-vdW": [-9.64, -11.34, -11.66, -11.97], "RPBE": [-8.66, -10.36, -10.67, -10.99]}, "agreement": "The functionals agree on the sign at 300 °C, where they differ by up to 0.99 eV, or 9% of its mean size."}, "SiHCl3": {"reaction": "1/4 CoSi(s) + SiHCl3(g) → 1/4 CoSi2(s) + 3/4 SiCl4(g) + 1/2 H2(g)", "electronic energy, and free energy at 200, 300 and 400 °C with each gas at 1 bar, in eV": {"rev-vdW-DF2": [-0.05, -0.13], "r²SCAN+rVV10": [-0.06, -0.13, -0.16], "optB88-vdW": [-0.03, -0.1, -0.11], "RPBE": [0.04, -0.03, -0.04, -0.05]}}, "H2": "none"}, "decomposition_in_the_gas": {"method": "Single points in Gaussian bases in our DFT code, on PBE0-D3(BJ) structures, for the single steps that a search with the learned potential OrbMol-v2 found likeliest. Saddles have transition-state theory's rates, and bonds that break without one a ceiling, from rejoining at every collision. The rates are for 10 Pa of the vapour in 100 Pa of N2, and are forward ones alone, so less is lost where the products rejoin. Surfaces, chains and routes of several steps aren't counted, and can be far faster. Against 5 measured rates of silanes' and aluminium alkyls' eliminations at high pressure, the rates were off by a mean factor of 18.1 in ωB97M-V, 19.8 in PBE0-D3(BJ) and 86.0 in r²SCAN-D4. As free-energy barriers, in ωB97M-V, 8 differences between them of over 0.2 eV (0.68 on average) were 29% off, and 100% had the right sign. So ωB97M-V missed our pass mark (tenfold, with differences under 50% off and 85% right in sign). No transition metal's rate was checked, nor the slowing at low pressure. These rates aren't in the simulation.", "CoH(PF3)4": {"fastest_at_400_°C": "CoH(PF3)4 → CoH(PF3)3 + PF3", "log10 of a ceiling on the calculated channels' forward rate per second at 200, 300 and 400 °C": {"ωB97M-V": [-0.3, 3.3, 5.7], "PBE0-D3(BJ)": [-1.5, 2.3, 5.0], "r²SCAN-D4": [-3.6, 0.6, 3.5], "ωB97M(2)": [-6.0, -1.4, 1.8], "CCSD(T)": [-2.4, 1.6, 4.3]}}, "SiHCl3": {"fastest_at_400_°C": "SiHCl3 → SiCl2 + HCl", "log10 of the calculated channels' forward rate per second at 200, 300 and 400 °C": {"ωB97M-V": [-18.0, -12.5, -8.6], "PBE0-D3(BJ)": [-16.2, -11.0, -7.4], "r²SCAN-D4": [-15.6, -10.5, -7.0], "ωB97M(2)": [-18.8, -13.1, -9.2], "CCSD(T)": [-18.4, -12.8, -8.9]}}, "H2": {"fastest_at_400_°C": "H2 → 2 H", "log10 of a ceiling on the calculated channels' forward rate per second at 200, 300 and 400 °C": {"ωB97M-V": [-39.8, -31.6, -25.8], "PBE0-D3(BJ)": [-38.0, -30.1, -24.5], "r²SCAN-D4": [-39.4, -31.3, -25.6], "ωB97M(2)": [-39.8, -31.6, -25.8], "CCSD(T)": [-40.2, -31.9, -26.1]}}}}, "simulated_growth": {"about": "Simulated every 25 °C. Growth is the metal's atoms a nm² in the last cycle, and counts from 0.15. It's unlimited, as in chemical vapour deposition, if it's over 30 or if a dose of the precursor by itself still deposits over a quarter as much after 200 to 1,900 s of it, on the shared steps, which lack any traps or routes that this cycle's add. That deposit may then still be changing, by tenfold or more. What one reactant deposits otherwise is named at about that share, and etching is a net loss of the metal. Such rates assume an endless supply of gas. Self-limited growth needn't be saturated, since the cycle may clear the residues that stop a reactant by itself. A window is where growth is self-limited, the metal's share of the deposit is within 9 at.% of the film's, the precursor doesn't go on depositing with its residues, and no foreign solid is named. One is named only if it's favoured at the end of every dose (in unlimited growth, of the precursor's), among the elements and the incomplete set of compounds, nearly all binary, that were calculated. The face also has to hold over one atom a nm² of each of its foreign elements, even if only in whole ligands, so a solid may be favoured within a window too. Of several, the one that gains most for each of its atoms is named, though another may be more stable. All four functionals put every checked deposition from a halide, a carbonyl or RuO4 too far uphill, by about half of its enthalpy's mean size, so a lack of growth, or etching, may be false even where they agree.", "doubt": "Any metal from the precursor by itself grows at this compound face's rates, though it would soon cover the face, so such growth may be false. Up to 400 °C the film is etched as CoCl2 in only some functionals (400 °C in rev-vdW-DF2; 350 to 400 °C in optB88-vdW; 325 to 400 °C in RPBE), so that may be their error. At 325 °C that gas's vapour pressure is about 1e-1 Pa in rev-vdW-DF2, 1e-4 Pa in r²SCAN+rVV10, 1e-2 Pa in optB88-vdW and 1e9 Pa in RPBE.", "rev-vdW-DF2": {"°C": [100, 150, 200, 250, 300, 350, 400], "Co in a cycle": [0, 0, 0, 0, 0, 0.011, -3.0], "Si in a cycle": [0.019, 0, 0, 0, 0, 0.011, -3.0], "Co from the precursor alone": [0, 0, 0.0088, 0.016, 0, 0, 0], "still_changing_in_the_last_cycle": "100 to 125 °C", "at_375_°C_where_the_cycles_give_no_growth": {"left_on_each_nm2": {"P*": 5.8, "Si*": 0.089}, "most_limiting_step": "CoH(PF3)4* → Co(PF3)4* + H*, in the dose and purge of CoH(PF3)4. Its barrier on the bare face is 0.28 eV. Made ten times faster both ways, it raises the growth a few cycles later from 0.016 to 0.051, the most of 25 tried that pile up no residue. Over the last 20 of 200 more cycles the mean growth is 0.042 with that haste, and 0.016 without."}}, "r²SCAN+rVV10": {"°C": [100, 150, 200, 250, 300, 350, 400], "Co in a cycle": [0, 0, 0, 0, 0, 0, 0.0089], "Si in a cycle": [0.025, 0, 0, 0, 0, 0, 0.009], "Co from the precursor alone": [0, 0, 0, 0, 0, 0, 0], "still_changing_in_the_last_cycle": "50 and 100 to 150 °C", "at_400_°C_where_the_cycles_give_no_growth": {"left_on_each_nm2": {"P*": 5.2, "Si*": 2.0}, "most_limiting_step": "CoH(PF3)4* → Co(PF3)4* + H*, in the dose and purge of CoH(PF3)4. Its barrier on the bare face is 0.32 eV. Made ten times faster both ways, it raises the growth a few cycles later from 0.0089 to 0.024, the most of 27 tried that pile up no residue. Over the last 20 of 200 more cycles the mean growth is 0.024 with that haste, and 0.0089 without."}}, "optB88-vdW": {"°C": [100, 150, 200, 250, 300, 350, 400], "Co in a cycle": [0, 0, 0.012, 0.035, 0.059, -0.25, -3.1], "Si in a cycle": [0, 0, 0.012, 0.035, 0.017, -0.25, -3.1], "Co from the precursor alone": [0.0092, 0.027, 0.037, 0.02, 0.01, 0.015, 0.022], "the same if its residues can form solids": [0.007, 0.011, 0.021, 0, 0, 0.018, 0.051], "still_changing_in_the_last_cycle": "125 °C", "at_325_°C_where_the_cycles_give_no_growth": {"left_on_each_nm2": {"P*": 6.3, "Co*": 0.052}, "most_limiting_step": "CoH(PF3)4* → Co(PF3)4* + H*, in the dose and purge of CoH(PF3)4. Its barrier on the bare face is 0.26 eV. Made ten times faster both ways, it raises the growth a few cycles later from 0.044 to 0.23, the most of 28 tried that pile up no residue. Over the last 20 of 200 more cycles the mean growth is 0.22 with that haste, and 0.044 without."}}, "RPBE": {"°C": [100, 150, 200, 250, 300, 350, 400], "Co in a cycle": [0, 0, 0, 0, -0.065, -0.7, -2.3], "Si in a cycle": [0, 0, 0, 0, -0.065, -0.7, -2.3], "Co from the precursor alone": [0, 0, 0, 0, 0, 0, 0], "at_300_°C_where_the_cycles_give_no_growth": {"left_on_each_nm2": {}}}, "rev-vdW-DF2, if every adsorbate crowds every other": {"50 to 200 °C": "no growth of CoSi", "225 to 350 °C": "no growth of CoSi, with solid CoP favoured", "375 to 425 °C": "no growth of CoSi, with solid Co2P favoured", "450 to 525 °C": "etching, with solid Co2P favoured", "550 to 575 °C": "etching, with solid Co2P favoured; a dose converts or removes nearly all of the main solid within reach, so the amounts may depend on that assumed depth", "600 to 650 °C": "etching; a dose converts or removes nearly all of the main solid within reach, so the amounts may depend on that assumed depth; the precursor by itself deposits more if its residues can form Co2P"}, "rev-vdW-DF2, if a metal atom can join or leave the film with one halogen, as at a kink": {"50 to 350 °C": "no growth of CoSi", "375 to 400 °C": "etching, with solid Co2P favoured", "425 to 525 °C": "etching, with solid CoP favoured; a dose converts or removes nearly all of the main solid within reach, so the amounts may depend on that assumed depth", "550 to 575 °C": "etching, with solid CoP favoured; a dose converts or removes nearly all of the main solid within reach, so the amounts may depend on that assumed depth; the precursor by itself deposits more if its residues can form Co2P", "600 to 650 °C": "etching; a dose converts or removes nearly all of the main solid within reach, so the amounts may depend on that assumed depth; the precursor by itself deposits more if its residues can form Co2P"}}, "one_simulated_cycle": {"about": "Cycle 75 of rev-vdW-DF2's simulation at 400 °C, on each nm². Only the largest amounts are given.", "doses": [{"dose": "CoH(PF3)4", "gases_given_off_less_taken_up": {"PF3(g)": 0.067, "CoH(PF3)4(g)": -0.024, "H2(g)": 0.0089, "SiF4(g)": 0.0064, "SiHF3(g)": 0.0059}, "left_after_its_purge": {"P*": 5.7}, "change_in_solids": {"CoSi(s)": -3.0, "Co2Si(s)": 3.0, "Co(s)": -2.9}}, {"dose": "SiHCl3", "gases_given_off_less_taken_up": {"SiCl2(g)": 100, "SiHCl3(g)": -100, "HCl(g)": 76, "H2(g)": 12, "CoCl2(g)": 3.0, "SiCl4(g)": 2.5, "SiCl3F(g)": 0.009}, "left_after_its_purge": {"P*": 5.7, "CoCl2*": 3.6, "Cl*": 0.24}, "change_in_solids": {"Co2Si(s)": -3.0, "Co(s)": -0.64}}, {"dose": "H2", "gases_given_off_less_taken_up": {"HCl(g)": 7.4, "H2(g)": -3.7, "PH3(g)": 0.028}, "left_after_its_purge": {"P*": 5.7}, "change_in_solids": {"Co(s)": 3.6}}]}, "simulated_window_up_to_400_°C": {"rev-vdW-DF2": "none", "r²SCAN+rVV10": "none", "optB88-vdW": "none", "RPBE": "none", "agreement": "No functional has one.", "rev-vdW-DF2, if every adsorbate crowds every other": "none", "rev-vdW-DF2, if a metal atom can join or leave the film with one halogen, as at a kink": "none"}}